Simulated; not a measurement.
{"material": "Pm-3m YAg(110) on Imm2 Cu₂SnTe₃(010)", "family": "joints between two conductors", "design": {"substrate": "Cu2SnTe3", "film": "YAg", "fit": 1}, "method": "One abrupt interface between two stoichiometric slabs in vacuum, at 0 K, with the film strained to the substrate. Indices are on the axes of each space group's standard setting. Each crystal was relaxed beforehand in r²SCAN+rVV10 in VASP. The learned potential PET-MAD ranked its faces and endings, and with D3 chose the arrangement, and but for magnetic metals and some other magnets set the film's thinning and inner displacements and each slab's far face, which DFT holds as they are. r²SCAN+rVV10 in our DFT code (PAW, 480 eV, dipole correction) relaxed up to 6 Å on each side of the interface, and the same atoms of each slab alone, for up to three pairs of endings. The values are those of the pair with the highest work of separation less the cost of its two cuts, which is the potential's less what the bare slabs gain in DFT.", "check_against_measurements": {"summary": "The works were compared with published values for 30 pairs. The 6 pairs of solid elements, whose values rest on estimated surface energies, were 0.27 J/m² off (root mean square), but the 24 of a metal on a carbide, nitride or boride, mostly measured as liquid drops and then raised by 28% (the median by which the solid metals' calculated surface energies exceed their liquids' measured surface tensions), were 1.3 J/m² too high on average, and their differences hardly beat predicting none (1.15 against 1.26 J/m²). The work functions of 41 faces, nearly all of elements, were 0.31 eV off, and 0.11 eV too low on average. Works between other compounds, and the distance, are unchecked. About a fifth of the library was added after this comparison: most of its magnets, ordered alloys and semimetals, every crystal of over 24 atoms, and those with Pr, Nd or a noble gas.", "properties": {"work of separation": {"bar": "missed, with an error in a change of 1.18 J/m², against a bar of 0.45 and 1.44 for predicting no change", "least_change_taken_as_resolved": "1.45 J/m²"}, "contact potential": {"bar": "missed, with an error in a change of 0.41 eV, against a bar of 0.30 and 0.82 for predicting no change", "least_change_taken_as_resolved": "0.45 eV"}}}, "warnings": ["Nothing tests how far the two crystals would react in time, or whether this interface could be grown. Other faces, endings or oxygen contents can give very different values."], "caution": "Some of these results are doubtful; see the notes after them.", "substrate": {"formula": "Cu2SnTe3", "space_group": "Imm2", "lattice_lengths_A": [4.349, 12.919, 6.039], "face": "(010)", "cells_in_the_ending": 1, "outer_planes_before_relaxing": "CuTe, SnTe at 2.3 Å", "on_the_relaxed_bare_face": "each element's outermost atom lies at a depth of 0.0 Å for Te, 0.7 Å for Cu and 2.4 Å for Sn", "bare_work_function_eV": 4.55}, "film": {"formula": "YAg", "space_group": "Pm-3m", "lattice_lengths_A": [3.61, 3.61, 3.61], "face": "(110)", "cells_in_the_ending": 1, "outer_planes_before_relaxing": "YAg, YAg at 2.6 Å", "on_the_relaxed_bare_face": "each element's outermost atom lies at a depth of 0.0 Å for Y and 0.4 Å for Ag", "note": "The lattice lengths are the unstrained crystal's, and the bare levels the strained film's.", "bare_work_function_eV": 3.46}, "fit": "3 cells of YAg(110) on 2 of Cu₂SnTe₃(010), with [1-11] along [001], in 52.5 Å² and 54 atoms; the film is strained by −1.6% and −3.4% in the plane and +2.4% along its normal", "values": {"work_of_separation_J_per_m2": 1.58, "shortest_distance_across_A": 2.56, "contact_potential_eV": -1.09}, "standard_errors": {}, "definitions": {"work_of_separation_J_per_m2": "The energy to part the interface into two relaxed slabs, with the film still strained.", "shortest_distance_across_A": "The shortest distance between an atom of the substrate and one of the film.", "contact_potential_eV": "The film's work function less the substrate's, on the bare faces that join."}, "search": ["the learned potential PET-MAD, with D3's dispersion, relaxed 32 placings, and has a work of separation of 1.62 J/m² for this one", "Cu₂SnTe₃ ends, before relaxing and in one cell of its face, in CuTe, SnTe at 2.3 Å", "YAg ends, before relaxing and in one cell of its face, in YAg, YAg at 2.6 Å"], "other_endings": [], "bonding": "shortest distance across 2.56 Å (Ag–Cu, the film's atom first); contacts within 1.17 times their covalent radii and 0.7 Å of both atoms' shortest: Ag–Cu 3.8 per nm² at 2.56–2.69 Å, Ag–Te 3.8 per nm² at 2.71–3.18 Å, Y–Cu 7.6 per nm² at 2.88–3.14 Å, Y–Te 7.6 per nm² at 3.01–3.26 Å", "structure": {"cell_A": [[0.0, 6.039, 0.0], [-8.699, 0.0, 0.0], [0.0, 0.0, 38.4]], "symbols": "Te Cu Sn Te Cu Te Te Cu Sn Te Cu Te Te Cu Sn Te Cu Te Te Cu Sn Te Cu Te Y Ag Y Ag Y Ag Y Ag Y Ag Y Ag Y Ag Y Ag Y Ag Y Ag Y Ag Y Ag Y Ag Y Ag Y Ag", "substrate_atoms": 24, "positions_from_the_learned_potential_A": [[-2.19, 4.52, 7.07], [-4.36, 5.58, 7.78], [-2.18, 3.2, 9.48], [-0.01, 1.37, 9.52], [-8.7, 0.0, 11.71], [-2.17, 4.7, 11.83], [-8.69, 1.69, 13.64], [-2.17, 3.01, 13.77], [-4.33, 0.32, 15.98], [-2.28, 4.31, 16.06], [-1.74, 4.1, 18.61], [-4.66, 1.47, 18.72], [-6.53, 4.52, 7.07], [-0.01, 5.58, 7.78], [-6.53, 3.2, 9.48], [-4.36, 1.37, 9.52], [-4.35, 0.0, 11.71], [-6.52, 4.7, 11.83], [-4.36, 1.72, 13.56], [-6.53, 3.04, 13.79], [-0.04, 0.09, 15.93], [-6.45, 4.36, 16.07], [-6.65, 3.51, 18.54], [-0.04, 1.94, 18.18], [-1.8, 1.93, 31.33], [-1.8, 4.95, 31.02], [-0.35, 3.94, 28.62], [-3.25, 2.94, 28.79], [-1.8, 1.93, 26.05], [-1.8, 4.95, 26.05], [-0.33, 3.84, 23.47], [-3.32, 2.98, 23.05], [-1.98, 1.75, 20.48], [-1.6, 4.82, 21.06], [-4.7, 3.94, 31.33], [-4.7, 0.92, 31.02], [-3.25, 5.95, 28.62], [-6.15, 4.95, 28.79], [-4.7, 3.94, 26.05], [-4.7, 0.92, 26.05], [-3.15, 5.95, 23.5], [-6.15, 5.01, 22.97], [-4.43, 4.29, 20.22], [-4.84, 1.05, 21.4], [-7.6, 5.96, 31.33], [-7.6, 2.94, 31.02], [-6.15, 1.93, 28.62], [-0.35, 0.92, 28.79], [-7.6, 5.95, 26.05], [-7.6, 2.94, 26.05], [-6.19, 2.0, 23.61], [-0.19, 0.79, 22.85], [-7.51, 5.95, 20.17], [-7.41, 3.02, 21.04]], "relaxed_positions_A": [[-2.19, 4.52, 7.07], [-4.36, 5.58, 7.78], [-2.18, 3.2, 9.48], [-0.01, 1.37, 9.52], [-8.7, 0.0, 11.71], [-2.17, 4.7, 11.83], [-8.68, 1.66, 13.66], [-2.15, 2.97, 13.73], [-4.27, 0.3, 15.98], [-2.25, 4.28, 16.01], [-1.9, 4.03, 18.6], [-4.72, 1.53, 18.71], [-6.53, 4.52, 7.07], [-0.01, 5.58, 7.78], [-6.53, 3.2, 9.48], [-4.36, 1.37, 9.52], [-4.35, 0.0, 11.71], [-6.52, 4.7, 11.83], [-4.36, 1.71, 13.56], [-6.52, 3.02, 13.78], [-0.02, 0.11, 16.02], [-6.42, 4.36, 16.03], [-6.6, 3.59, 18.55], [-0.04, 2.07, 18.27], [-1.78, 1.94, 31.32], [-1.78, 4.96, 31.02], [-0.33, 3.95, 28.62], [-3.23, 2.95, 28.78], [-1.78, 1.94, 26.04], [-1.78, 4.96, 26.04], [-0.33, 3.86, 23.47], [-3.27, 2.97, 23.1], [-2.01, 1.71, 20.51], [-1.6, 4.81, 21.03], [-4.68, 3.95, 31.32], [-4.68, 0.93, 31.02], [-3.22, 5.96, 28.62], [-6.12, 4.96, 28.78], [-4.67, 3.95, 26.04], [-4.67, 0.93, 26.04], [-3.15, 5.96, 23.52], [-6.17, 5.03, 22.98], [-4.48, 4.22, 20.38], [-4.85, 1.03, 21.37], [-7.57, 5.97, 31.32], [-7.58, 2.95, 31.02], [-6.12, 1.94, 28.62], [-0.33, 0.93, 28.78], [-7.57, 5.96, 26.04], [-7.57, 2.94, 26.04], [-6.16, 2.01, 23.59], [-0.18, 0.81, 22.83], [-7.52, 5.95, 20.14], [-7.46, 3.0, 21.03]], "largest_force_eV_per_A": 0.024}, "notes_on_the_results": {"warnings": ["Cu₂SnTe₃ has few states at its Fermi level, which its faces, strain or doping can therefore move, and it's calculated without spin–orbit coupling.", "In the joined cell, through much of the slab of YAg, some distances between neighbours have changed by about 0.4 Å beyond any strain, so it may no longer have the structure that is named."]}, "run_times": ["structure search with the learned potential PET-MAD and D3 (54 atoms): 128 s on 16 vCPUs (AMD EPYC).", "r²SCAN+rVV10 relaxation of a slab in our DFT code, 3 runs (24 to 54 atoms): 30 to 186 s each on 16 vCPUs (AMD EPYC, Intel Xeon).", "r²SCAN+rVV10 single point of a slab in our DFT code (54 atoms): 179 s on 60 vCPUs (Intel Xeon).", "r²SCAN+rVV10 single point of a slab in our DFT code, 2 runs (24 to 30 atoms): 158 to 195 s each on 16 vCPUs (Intel Xeon)."]}